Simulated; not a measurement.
{"formula": "La2Ni3RhGe4", "space_group": "P-4m2", "property": "electric field gradients and quadrupole couplings", "method": {"name": "r²SCAN", "program": "our DFT code", "known_error": "In our tests on 74 crystals, none a known magnet or with a U, 83 quadrupole couplings lay typically 10% from the measured ones, but small ones can be far off, and in four salts with nearly degenerate d orbitals Fe's Mössbauer splittings were mostly 1.6 to 3 times too large."}, "notes": ["The gradients are for atoms at rest. Vzz is the tensor's principal value of largest size. A coupling is the size of eQVzz/h, for the isotope's tabulated quadrupole moment Q (Stone, IAEA, INDC(NDS)-0833, 2021). A site's number counts its element's sites in the structure's order.", "The gradients are those of the magnetic state, whose order, uneven filling of the orbitals or slight distortion can give a site a gradient or an asymmetry that the structure's symmetry forbids. Where it makes a site's atoms differ, the largest is given. An NQR line leaves out the hyperfine field of that order, which would split it."], "caution": "Some of these results are doubtful; see the notes after them.", "values": {"sites": {"La": {"Vzz_1e21_V_per_m2": 2.26, "asymmetry": 0.84, "Vzz_axis": "along c", "isotope": "139La", "quadrupole_coupling_size_MHz": 11.3, "highest_NQR_line_MHz": 2.24}, "Ni1": {"Vzz_1e21_V_per_m2": -2.93, "asymmetry": 0.0, "isotope": "61Ni", "quadrupole_coupling_size_MHz": 11.5, "highest_NQR_line_MHz": 5.73}, "Ni2": {"Vzz_1e21_V_per_m2": -1.51, "asymmetry": 0.19, "isotope": "61Ni", "quadrupole_coupling_size_MHz": 5.93, "highest_NQR_line_MHz": 2.98}, "Rh": {"Vzz_1e21_V_per_m2": -2.55, "asymmetry": 0.0}, "Ge1": {"Vzz_1e21_V_per_m2": -10.4, "asymmetry": 0.0, "isotope": "73Ge", "quadrupole_coupling_size_MHz": 49.5, "highest_NQR_line_MHz": 8.25}, "Ge2": {"Vzz_1e21_V_per_m2": -10.9, "asymmetry": 0.0, "isotope": "73Ge", "quadrupole_coupling_size_MHz": 51.8, "highest_NQR_line_MHz": 8.63}, "Ge3": {"Vzz_1e21_V_per_m2": 1.59, "asymmetry": 0.27, "isotope": "73Ge", "quadrupole_coupling_size_MHz": 7.54, "highest_NQR_line_MHz": 1.25}}}, "structure": {"cell": {"a": 4.192, "c": 9.908}, "sites": [["La", "2g", 0, 0.5, 0.2564], ["Ni", "1a", 0, 0, 0], ["Ni", "2g", 0, 0.5, 0.6212], ["Rh", "1b", 0.5, 0.5, 0], ["Ge", "1c", 0.5, 0.5, 0.5], ["Ge", "1d", 0, 0, 0.5], ["Ge", "2g", 0, 0.5, 0.8677]], "relaxed_in": "r²SCAN", "starting_structure": "a calculated one from the Alexandria database"}, "ground_state": {"method": "r²SCAN", "program": "our DFT code", "energy_above_hull_meV_per_atom": 18, "magnetic_order": "ferromagnetic", "kind_of_order_is_decided_in_this_method": false}, "notes_on_the_results": {"notes": ["The gradient at Ni1 and Ni2 is less sure than the known error says. In our repeats of gradients over 0.3 × 10²¹ V/m² that passed our other checks, our DFT code's and VASP's sizes differed by over a quarter at 17 of 48 sites of Ni and 12 of 44 of Ir, against 4% of all others.", "At Ni1, Ni2, Rh, Ge1, Ge2 and Ge3, a coarser mesh of k-points may change the gradient by up to a quarter, or by 0.04 × 10²¹ V/m² where it is small.", "Where the asymmetry is near 1, Vzz's sign and axis say little.", "The remaining notes are on the crystal's structure and ground state.", "The magnetic order is undecided, since the lowest states are too close to rank with confidence. DFT often gives a metal weak moments that the real one lacks, so this one's may not be real."]}, "run_times": {"this_property": ["Our DFT code, r²SCAN single point with electric field gradients, 2 runs (10 atoms, spin-polarised): 84 s (1,152 k-points) and 2.0 min (2,250 k-points) on 16 vCPUs (AMD EPYC)."]}}